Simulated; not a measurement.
{"formula": "CsAgInF6", "space_group": "Imma", "property": "magnetic ordering temperature, exchange couplings and magnons", "method": {"name": "r²SCAN fit to collinear orders' energies, with a classical Monte Carlo", "program": "The DFT code and UppASD 6.0.2", "known_error": "Our tests had too few crystals with such spins to give its error."}, "notes": ["These values belong to the calculated collinear order, which may well not be the real one, and another order would have others.", "The couplings are from the energies of collinear orders, with the relaxed crystal held. 10 runs were made, in cells of up to 36 atoms. The k-meshes have 30 to 72 points.", "The Curie–Weiss temperature is much rougher than an ordering temperature, and can have the wrong sign where couplings compete.", "A coupling's neighbours are the number of such pairs that an atom of its first site has, on average.", "With the same couplings, quantum spins S would have mean-field and Curie–Weiss temperatures (S + 1)/S times as large as these classical ones.", "The remaining notes are on the crystal's structure and ground state.", "r²SCAN can choose the wrong magnetic order, or give one to a crystal that really has none."], "caution": "Some of these results are doubtful; see the notes after them.", "values": {"neel_temperature_K": null, "mean_field_temperature_K": 334, "curie_weiss_temperature_K": -372, "model_keeps_the_order": true, "magnon_bandwidth_meV": 163, "fastest_magnon_speed_km_per_s": 93, "mean_spins_with_what_they_induce_μB": {"Ag": 1.0}, "chief_couplings": [{"pair": "Ag–Ag", "distance_Å": 3.77, "neighbours": 2, "spins": "opposed", "J_meV": -45.6}, {"pair": "Ag–Ag", "distance_Å": 7.54, "neighbours": 2, "spins": "parallel", "J_meV": -2.5}]}, "structure": {"cell": {"a": 7.544, "b": 8.098, "c": 11.085}, "sites": [["Cs", "4e", 0, 0.25, 0.6425], ["Ag", "4c", 0.25, 0.25, 0.25], ["In", "4a", 0, 0, 0], ["F", "4e", 0, 0.25, 0.3218], ["F", "4e", 0, 0.25, 0.9526], ["F", "16j", 0.196, 0.0272, 0.1278]], "relaxed_in": "r²SCAN", "starting_structure": "a calculated one from the Materials Project"}, "ground_state": {"method": "r²SCAN", "program": "dft", "energy_above_hull_meV_per_atom": 36, "magnetic_order": "antiferromagnetic"}, "notes_on_the_results": {"notes": ["They are fitted to E = −Σ J e·e over pairs of unit vectors, so a positive J favours parallel spins. There are 3 couplings, out to 7.5 Å, which take in those of longer bonds. Of the couplings, 1 is too small to tell from none, and taken as none. The fit misses the energies by 0.15 meV per spin, where those energies span 91 meV per spin. Divalent silver is like divalent copper, for which KCuF₃ came out over four times too warm, and it has hardly been tested here.", "All of one atom's couplings add up to: Ag +86.3 meV. In such a sum each counts as positive where it favours this order. In the model, parallel spins lie 91 meV per spin above this order, with the structure held.", "In the model this order is stable against every small turn, so no spiral, canting or other order lies lower.", "In a classical Monte Carlo (UppASD) it orders at 10 K, against 334 K in mean field. Its couplings of over a twentieth of the strongest join the spins only into chains. The Monte Carlo's figure then rests on what little holds the order together, and on the shape of the sample that was simulated, so it isn't given as a value. Whether and where the real crystal orders would also depend on quantum fluctuations and on the anisotropy, which is left out.", "The magnons are from linear spin-wave theory without anisotropy. The long waves' speed in the slowest direction couldn't be settled.", "The remaining notes are on the crystal's structure and ground state.", "Started from a learned potential's guess instead, DFT relaxes the crystal into another form, with space group C2/c and 18.80 Å³ per atom, which is 5 meV per atom lower.", "Without a U, the gap in r²SCAN of a compound with moments on an open d shell can be several times too narrow."]}, "run_times": {"this_property": ["r²SCAN single point, 13 runs (spin-polarised): from 9 s (18 atoms, 72 k-points) to 40 s (36 atoms, 30 k-points) on 16 vCPUs, summing to 5.2 min.", "r²SCAN single point, 2 runs (18 atoms, 72 k-points, spin-polarised): 25 to 71 s each on 4 vCPUs (Intel Xeon).", "UppASD, classical Heisenberg Monte Carlo temperature scan with the model's ground state and spin waves (2 spins and 4 couplings per cell, supercells of some thousands of spins): 28 s on 16 vCPUs (AMD EPYC).", "Together these used 98 vCPU-minutes."]}}